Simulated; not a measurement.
{"formula": "Li4VBr6F", "space_group": "Cm", "property": "refractive index and optical absorption", "method": {"name": "r²SCAN+U+rVV10 by independent particles, moved to HSE06's gap, without excitons, local fields, phonons or spin–orbit coupling", "program": "dft", "known_error": "We have no test on magnets, and in our tests on 54 other crystals with direct gaps over 1.2 eV, it missed the refractive index measured below the gap by 3% on average."}, "notes": ["In a magnet one shift for all transitions is crude, and those within an ion's own shell, which colour many such crystals, are missing.", "The onsets share the error of HSE06's gap. In our tests on 44 magnetic insulators of 3d metals, HSE06 missed the measured gap, mostly an edge of absorption, by 0.7 eV on average, and was usually too wide.", "The remaining notes are on the crystal's structure and ground state.", "In our tests on five chlorides and bromides, the gap in r²SCAN with a U was up to 1.5 eV too narrow. We have tested no fluoride, whose gap may be several eV too narrow.", "r²SCAN+U+rVV10 can choose the wrong magnetic order, or give one to a crystal that really has none.", "With a U, an order of the d orbitals can distort a crystal far more than it really does."], "caution": "The crystal's structure or ground state is in some doubt; see the notes after the results.", "values": {"refractive_index_at_long_wavelengths": 1.82, "electronic_permittivity": 3.3, "refractive_index_at_589_nm": 1.88, "refractive_index_at_589_nm_by_polarisation": {"at 12° from c": 1.87, "at 12° from b": 1.87, "nearly perpendicular to the bc plane": 1.89}, "birefringence_at_long_wavelengths": 0.012, "birefringence_at_589_nm": 0.024, "abbe_number": 16, "onset_of_direct_absorption_at_1_per_μm_eV": 2.87, "onset_above_band_gap_eV": 0.04, "onset_of_direct_absorption_at_10_per_μm_eV": 4.62, "direct_absorption_at_589_nm_per_μm": 0, "efficiency_of_an_ideal_solar_cell_0.5_μm_thick_by_direct_absorption_percent": 4.5}, "structure": {"cell": {"a": 12.415, "b": 7.452, "c": 7.339, "beta": 124.62}, "sites": [["Li", "2a", 0, 0, 0], ["Li", "2a", 0.1868, 0, 0.8992], ["Li", "4b", 0.281, 0.1937, 0.3319], ["V", "2a", 0.4509, 0, 0.918], ["Br", "2a", 0.2126, 0, 0.5817], ["Br", "2a", 0.6823, 0, 0.2596], ["Br", "4b", 0.3923, 0.2443, 0.0941], ["Br", "4b", 0.4971, 0.2425, 0.7229], ["F", "2a", 0.1861, 0, 0.1489]], "relaxed_in": "r²SCAN+U+rVV10 (U = 1 eV on V)", "starting_structure": "a calculated one, made by putting other elements into a structure from the Materials Project or the Crystallography Open Database and relaxing it with the learned potential PET-OMat"}, "ground_state": {"method": "r²SCAN+U+rVV10", "program": "dft", "energy_above_hull_meV_per_atom": 61, "magnetic_order": "antiferromagnetic", "kind_of_order_is_decided_in_this_method": false}, "notes_on_the_results": {"notes": ["Every transition is moved up by 1.27 eV, which makes the least direct gap 2.86 eV, as in HSE06. The band gap in HSE06 is 2.84 eV, and without phonons nothing is absorbed between the two.", "The transition across r²SCAN+U+rVV10's least direct gap is forbidden or nearly so: its Kane energy 2|p|²/m is under 0.01 eV. The first transition at that point whose mean Kane energy is 1 eV or more lies 2.50 eV higher.", "Some polarisation reaches 1 per μm at 2.86 eV, and at 3.21 eV all of them do, a spread of 0.35 eV. The first polarisation lies at 46° from a and the last at 25° from c, 63° apart. In between, the strongest absorption falls back to 0.05 per μm, at 3.07 eV.", "Up to 10 eV, the mean ε₂, smoothed by 0.1 eV, has peaks of 0.81 at 3.4 eV, 2.1 at 5.0 eV, 2.4 at 5.9 eV and 2.2 at 6.6 eV.", "Sunlight (AM1.5G) offers 2.8 mA/cm² above the band gap of 2.84 eV, of which a film 500 nm thick on a mirror, with no reflection at its front, absorbs 1.9. With only the radiative loss of a perfect absorber with that gap, a film's efficiency would be 4.5%.", "The remaining notes are on the crystal's structure and ground state.", "The crystal's relaxation began in space group F-43m with 12 atoms in the primitive cell, and didn't keep that symmetry.", "The magnetic order is undecided, since the lowest states are too close to rank with confidence. The spins lie 7.2 Å or more apart and hardly couple, so they would be paramagnetic at all but the lowest temperatures.", "The gap depends on the order: in r²SCAN+U+rVV10 and on the same k-points, another state, with a net moment of 2.0 μB per formula unit, has a gap that is 0.15 eV narrower."]}, "run_times": {"this_property": ["HSE06 single point with band energies (24 atoms, 18 k-points, bands at 6 k-points, spin-polarised): 1.8 min on 32 vCPUs (Intel Xeon).", "r²SCAN+U+rVV10 single point with independent-particle optics (24 atoms, 72 k-points, 36-point k-mesh for the optics, 188 bands, k·p interpolation between the k-points, spin-polarised): 3.6 min on 16 vCPUs (Intel Xeon).", "r²SCAN+U+rVV10 single point with independent-particle optics (24 atoms, 72 k-points, 1 k-point for the optics, 51 empty bands, spin-polarised): 5.8 min on 16 vCPUs (Intel Xeon).", "Together these used 3.5 vCPU-hours."]}}